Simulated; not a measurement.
{"material": "amorphous Zn₄₀In₂₈Hf₁₈Ge₁₄ oxide", "nominal_atomic_percent": {"Ge": 5.69, "Hf": 7.32, "In": 11.38, "O": 59.35, "Zn": 16.26}, "how_its_cells_were_made": "The learned potential PET-MAD-S 1.6 cooled 6 melts of about 100 atoms (starting temperature 3000 to 3700 K) at 65 to 81 K/ps, with its pressure corrected to DFT's, to 45% of their starting temperature, and then to 300 K in a few ps. VASP, in r²SCAN+rVV10 without spin, then relaxed each glass's atoms and volume at 0 K. Springs kept the hot anions from pairing. So fast a quench leaves more disorder than a real glass has, and the composition may really crystallise or unmix.", "cell": "Number 5 of 6. One cell's values scatter about the glass's.", "atoms_in_the_cell": {"Ge": 5, "Hf": 8, "In": 12, "O": 61, "Zn": 17}, "structure": {"method": "A learned potential's quench, last relaxed in r²SCAN+rVV10 by our DFT code.", "cubic_cell_side_angstrom": 10.782, "positions_angstrom": {"Ge": [[8.29, 10.7, 4.45], [3.18, 6.37, 1.98], [2.84, 8.02, 7.36], [3.32, 6.23, 4.97], [9.1, 5.36, 9.39]], "Hf": [[8.64, 10.73, 7.69], [7.32, 2.96, 0.46], [7.09, 3.44, 7.66], [9.86, 2.05, 2.39], [2.25, 1.0, 2.38], [0.2, 3.23, 8.22], [2.09, 0.5, 8.08], [10.58, 0.61, 10.23]], "In": [[0.2, 7.05, 3.61], [5.84, 9.17, 5.29], [0.94, 1.97, 5.27], [7.74, 8.05, 2.69], [4.78, 9.05, 1.76], [4.89, 1.77, 4.76], [5.08, 5.48, 10.21], [4.86, 1.15, 10.49], [6.17, 5.18, 4.5], [5.51, 0.54, 7.53], [8.38, 7.37, 6.38], [3.62, 3.76, 7.61]], "O": [[4.21, 6.29, 3.47], [8.13, 4.96, 0.05], [1.14, 7.7, 7.18], [7.5, 4.18, 5.78], [0.87, 10.57, 1.1], [4.32, 6.99, 0.82], [3.66, 6.79, 8.25], [9.79, 8.18, 2.13], [3.82, 1.31, 8.71], [8.2, 5.95, 7.96], [8.91, 3.6, 8.64], [9.57, 8.83, 7.33], [1.31, 7.45, 10.19], [8.26, 3.23, 2.36], [6.36, 7.05, 5.85], [0.04, 4.88, 9.58], [0.92, 2.57, 1.54], [4.39, 10.67, 5.73], [6.94, 9.64, 7.01], [1.27, 1.98, 9.64], [0.78, 8.91, 4.31], [9.4, 7.17, 9.97], [5.97, 7.3, 9.37], [1.68, 5.75, 4.63], [1.02, 9.98, 9.27], [9.86, 6.25, 5.34], [9.44, 0.31, 5.72], [0.53, 0.85, 3.52], [5.57, 4.72, 8.27], [9.26, 1.82, 0.4], [2.82, 2.02, 4.04], [3.24, 4.4, 9.75], [7.57, 6.06, 3.21], [6.65, 0.43, 4.54], [3.32, 10.19, 2.95], [7.47, 1.48, 7.34], [8.92, 0.23, 2.83], [2.75, 4.67, 1.81], [3.41, 9.52, 8.04], [3.54, 2.0, 1.11], [8.26, 8.9, 4.59], [4.26, 5.14, 5.91], [1.99, 2.34, 7.11], [5.8, 8.52, 3.37], [1.55, 10.71, 6.2], [10.32, 1.11, 8.19], [6.46, 1.19, 1.09], [3.43, 7.93, 5.63], [6.93, 8.82, 0.9], [8.92, 10.25, 9.72], [10.53, 3.37, 3.84], [5.73, 4.17, 0.89], [3.81, 9.82, 0.13], [5.38, 3.43, 3.7], [1.89, 7.49, 2.17], [10.42, 3.29, 6.35], [5.18, 2.56, 6.72], [6.43, 2.55, 9.51], [10.56, 5.6, 2.08], [6.01, 10.47, 9.42], [1.64, 4.79, 7.62]], "Zn": [[5.61, 6.51, 7.53], [2.22, 3.2, 0.11], [0.05, 9.46, 5.98], [1.06, 4.25, 2.7], [1.92, 5.84, 9.3], [10.72, 7.01, 0.73], [8.69, 5.09, 2.01], [7.62, 7.82, 10.14], [9.28, 4.24, 5.11], [7.42, 10.58, 0.15], [0.65, 5.81, 6.39], [2.67, 9.82, 4.77], [4.41, 3.51, 2.12], [10.76, 8.24, 8.84], [4.84, 8.89, 9.44], [10.68, 9.83, 2.75], [2.0, 9.11, 0.13]]}}, "density": {"method": "The volume that VASP's r²SCAN+rVV10 gave after the learned potential's quench.", "known_error": "It was 4% from the measured density (root mean square) in 45 oxide glasses and dense films.", "g_per_cm3": 6.96}, "thermal_conductivity": {"method": "Calculated by the harmonic theory of Allen and Feldman, in r²SCAN+rVV10 without spin, by our plane-wave PAW DFT code. That relaxed the cell's atoms again at its volume, to 0.003 eV/Å, and found its force constants by perturbation theory, at 500 eV and Γ. They were interpolated to 4×4×4 wavevectors, with the long-ranged forces of the Born charges. A mode's diffusivity sums its couplings to the others by the heat flux, and we gave that sum's delta function a Gaussian's standard deviation of 0.98 meV, which is four spacings of the lower half of the modes. The modes have Bose–Einstein statistics, and the structure is frozen at every temperature. Anharmonicity, the long free paths of sound waves, any electrons' heat and a film's interfaces are left out.", "known_error": "It usually reads low, and it failed its check on films. For about 55 bulk oxide glasses at room temperature, it gave a median 0.8 of the measured value, and 0.65 to 1.1 for eight in ten. About a quarter of those were measured as diffusivities, which we multiplied by our own heat capacities. For 19 oxide and nitride films the median was 0.8 too, but that range was 0.5 to 1.6, and it predicted the changes between one laboratory's films no better than assuming none. In–Zn and In–Ga–Zn oxides read 0.45 to 0.75, and no oxide of Hf or Zr could be checked. Other temperatures are nearly unchecked, and the cold values can be much lower still, as Si₃N₄'s was at 100 K.", "at_300_k_w_per_m_k": 0.771, "along_x_y_and_z_at_300_k_w_per_m_k": [0.789, 0.725, 0.8], "by_temperature_w_per_m_k": {"100 K": 0.425, "150 K": 0.564, "200 K": 0.66, "250 K": 0.726, "300 K": 0.771, "400 K": 0.826, "500 K": 0.855, "600 K": 0.873}}, "dielectric_response": {"method": "Perturbation theory in r²SCAN+rVV10 by our DFT code, on a shifted 2×2×2 mesh, with the ions' part from the harmonic modes at Γ. One soft mode can dominate that part in a cell.", "known_error": "These weren't themselves checked against measurements. In 356 oxide cells both constants were a median 2% above those of a method in VASP, whose static constant erred by about 25% against measured oxides. That one was 1.6 to 1.8 times too high for five of nine films with much La or Zr, and only 0.4 to 0.6 of the four highest measured constants, those of Nb₂O₅, SrTa₂O₆, LaLuO₃ and a bismuth borate.", "electronic_dielectric_constant": 4.21, "static_dielectric_constant": 15.5, "mean_born_charges_e": {"Ge": 3.33, "Hf": 4.89, "In": 3.34, "O": -2.18, "Zn": 2.19}}, "run_times": ["r²SCAN+rVV10 relaxation, perturbation theory with a field and Allen–Feldman sums in our DFT code (103 atoms): 840 s on 16 vCPUs (AMD EPYC)."]}